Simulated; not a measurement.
{"formula": "HfSnSe4", "space_group": "C2/m", "property": "plasma frequency and Fermi velocity", "method": {"name": "r²SCAN+rVV10", "program": "The DFT code and BoltzTraP2 26.3.1", "known_error": "In our tests on 28 metals, its plasma frequencies missed the measured ones by 13% in the median and were mostly too high, most of all in the magnets Fe and FeSn, at 1.7 and 2.6 times the measured."}, "notes": ["BoltzTraP2 interpolated the bands from 914 irreducible k-points. The sums over the Fermi surface are at 300 K, without spin–orbit coupling. The plasma frequency is Drude's, unscreened. All electrons are taken to have one mean free path λ, which isn't calculated. Correlations that make electrons heavier are left out."], "caution": "Some of these results are doubtful; see the notes after them.", "values": {"plasma_frequency_eV": 0.73, "rms_fermi_velocity_1e5_m_per_s": 2.09, "resistivity_times_mean_free_path_1e-16_ohm_m2": 210, "lowest_plasma_frequency_eV": 0.55, "highest_plasma_frequency_eV": 0.84, "resistivity_times_mean_free_path_along_best_axis_1e-16_ohm_m2": 181, "resistivity_times_mean_free_path_along_worst_axis_1e-16_ohm_m2": 284}, "structure": {"cell": {"a": 12.733, "b": 3.778, "c": 6.645, "beta": 98.77}, "sites": [["Hf", "2a", 0, 0, 0], ["Sn", "2d", 0, 0.5, 0.5], ["Se", "4i", 0.1245, 0, 0.3702], ["Se", "4i", 0.3756, 0, 0.1219]], "relaxed_in": "r²SCAN+rVV10", "starting_structure": "a calculated one from the Alexandria database"}, "ground_state": {"method": "r²SCAN+rVV10", "program": "dft", "energy_above_hull_meV_per_atom": 60, "magnetic_order": "none"}, "notes_on_the_results": {"notes": ["The plasma frequency is 0.84 eV at 2° from c, 0.79 along b and 0.55 at 2° from the normal to the bc plane, with a root mean square of 0.73. On their own k-mesh, these sums have 0.12 states per eV and atom at the Fermi level.", "The resistivity times λ is 181 × 10⁻¹⁶ Ω m² along b, 191 at 4° from c and 284 at 4° from the normal to the bc plane, with a harmonic mean of 210.", "In this method it has few carriers, whose number rests on a slight overlap of the bands, so these figures are only rough.", "The remaining notes are on the crystal's structure and ground state.", "The ground state's bands, in r²SCAN+rVV10, touch or overlap only slightly, and that functional can close a real gap."]}, "run_times": {"this_property": ["r²SCAN+rVV10 single point with band energies, 5 runs (6 atoms, 270 k-points): from 8 s (bands at 121 k-points) to 16 s (bands at 320 k-points) on 16 vCPUs (AMD EPYC), summing to 61 s.", "BoltzTraP2, band interpolation and Boltzmann transport, 3 runs (6 atoms, 4 bands): from 3 s (121 irreducible k-points) to 4 s (914 irreducible k-points) on 4 vCPUs (AMD EPYC), summing to 10 s.", "Together these used 17 vCPU-minutes."]}}